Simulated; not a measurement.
{"formula": "Fe6Ge2Si", "space_group": "P-62m", "property": "surface energy and work function", "of": {"face": "(0 0 0 1)", "terminations": ["Fe3Si, with Fe3Ge2 at 1.52 Å beneath it as cut", "Fe3Ge2, with Fe3Si at 1.52 Å beneath it as cut"]}, "method": {"name": "r²SCAN on a slab", "program": "dft", "known_error": "In our r²SCAN tests on four faces of Fe and Ni, work functions were 0.25 to 1.0 eV too low, and Fe's mean surface energy matched measurement; other magnets' are untested."}, "notes": ["The slab was started in the crystal's magnetic order, and no other was tried at the face.", "The surface stress is rough: in our test on one face of a metal, it went from 0.8 to 1.9 N/m with the mesh and the thickness.", "The moments are sizes, for each element's outermost atoms, however deep those lie. Each is within a sphere whose radius is about 0.4 of its atom's shortest bond, so a change in that bond at the face changes the value by that alone.", "The cut breaks 30.6 Fe–Fe (2.67 to 3.04 Å), 16.7 Fe–Ge (2.51 Å) and 8.3 Fe–Si (2.27 Å) bonds per nm², for the two new faces together.", "The slab's two sides differ, so its energy and stress are their means, and any pair of numbers is in the order of the terminations.", "The slab is bare and stoichiometric. A learned potential (PET-OMat) chose its cut and starting positions, from which r²SCAN relaxed it, with its middle held. A reconstruction may have been missed, and no other thickness was tried.", "The remaining notes are on the crystal's structure and ground state.", "r²SCAN puts the magnetic metals Cr, Fe and Co too low in energy beside many of their compounds, so one that has been made can seem unstable, most of all where that element is among its competing phases.", "r²SCAN can give a metal moments that are too large, or that the real one lacks, and can choose the wrong order."], "structure": {"cell": {"a": 6.446, "c": 3.04}, "sites": [["Fe", "3f", 0.262, 0, 0], ["Fe", "3g", 0.6151, 0, 0.5], ["Ge", "2c", "1/3", "2/3", 0], ["Si", "1b", 0, 0, 0.5]], "relaxed_in": "r²SCAN", "starting_structure": "a calculated one from the Open Quantum Materials Database", "slab": {"atoms": 36, "thickness_A": 12.2, "surface_cell": {"a": 6.45, "b": 6.45, "gamma": 120.0}}}, "values": {"mean_surface_energy_J_per_m2": 1.88, "work_function_eV": [3.85, 4.44], "mean_tensile_surface_stress_averaged_over_directions_N_per_m": -0.1, "outer_atoms_move_out_from_slab_middle_A": [{"Fe": -0.19, "Si": 0.29}, {"Fe": -0.15, "Ge": 0.28}], "moment_within_spheres_of_topmost_atoms_μB": [{"Fe": 2.8}, {"Fe": 2.61}], "their_moment_within_spheres_in_the_crystal_μB": [{"Fe": 2.64}, {"Fe": 2.04}]}, "ground_state": {"method": "r²SCAN", "program": "dft", "energy_above_hull_meV_per_atom": 53, "magnetic_order": "ferromagnetic"}, "run_times": {"this_property": ["The learned potential PET-OMat, first guess at the structure, which DFT may not use (9 atoms): 9 s on 4 vCPUs (AMD EPYC).", "The learned potential PET-OMat, screening and relaxations of candidate slabs, 4 runs (at most 96 atoms): from 24 s (1 face) to 3.3 min (10 faces) on 16 vCPUs (Intel Xeon), summing to 6.0 min.", "r²SCAN relaxation in a fixed cell, 3 runs (spin-polarised, cell with vacuum): from 43 s (36 atoms, 36 k-points, 4 steps) to 2.2 min (36 atoms, 48 k-points, 5 steps) on 16 vCPUs (AMD EPYC), summing to 3.8 min.", "r²SCAN single point, 6 runs (spin-polarised): from 23 s (9 atoms, 1,782 k-points) to 1.7 min (36 atoms, 90 k-points, cell with vacuum) on 16 vCPUs (AMD EPYC), summing to 6.0 min.", "Together these used 4.2 vCPU-hours.", "These runs were for 3 cuts of its faces together."]}}